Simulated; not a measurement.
{"formula": "CaAgZnGe2", "space_group": "I-4m2", "property": "orbital make-up of the electronic states", "method": {"name": "r²SCAN, with Löwdin's projections of the states", "program": "our DFT code", "known_error": "In our tests on 61 crystals, our DFT code and VASP agreed within 0.05 eV on a centre and 1 point on a share nine times in ten, but another choice of orbitals often changes a share by 10 to 60% of itself, and typically moves a centre by 0.1 eV, or by 0.3 for an early metal's d and 0.7 for a metal's p."}, "notes": ["Our DFT code projects the states on free atoms' orbitals, made orthogonal by Löwdin's method, and our own script averages over energy, so counts and shares are approximate.", "A shell's centre is the mean energy of the middle 80% of its filled states, over all its element's atoms, and its marks are the means around their 10% and 90% points. Its count includes its share of the bonds, so a formally empty shell has one too.", "In our tests against measurement (in arXiv:1505.05245 and arXiv:2007.11150), r²SCAN put the d states of Zn and Cd 1.6 to 3.2 eV too high.", "Energies are from the Fermi level, and states are counted down to −12 eV, or −17 for Zn 3d, Ge 4s and Ge 4p. A shell may have gaps between its marks, so its centre is a mean and needn't be a level. Weight in a distant band can pull a mark far out, and the centre too.", "Densities of states are of both spins, and are converged to about 5%, except beside narrow peaks and in dips. Those at the Fermi level are averaged over about 0.1 eV, so beside a steep edge they take in its tail.", "The rest of the states lies in shells that aren't named, such as most elements' outer s, or in no orbital, as between the atoms. Most metals' empty p shells aren't projected on, so their neighbours' counts and shares take in part of that weight.", "The empty d shell of Ca is projected on for the shares, and not for the counts.", "The d shell of Ca is wide enough to take in part of the neighbours' states, so its weight at the Fermi level can be too high."], "values": {"filled_shells": {"Ag 4d": {"electrons_per_atom": 9.8, "centre_eV": -5.55, "lower_mark_eV": -6.3, "upper_mark_eV": -4.1}, "Zn 3d": {"electrons_per_atom": 10.0, "centre_eV": -7.81, "lower_mark_eV": -8.1, "upper_mark_eV": -7.5}, "Ge 4s": {"electrons_per_atom": 1.6, "centre_eV": -9.05, "lower_mark_eV": -11.0, "upper_mark_eV": -3.2}, "Ge 4p": {"electrons_per_atom": 3.7, "centre_eV": -3.17, "lower_mark_eV": -7.0, "upper_mark_eV": -0.9}}, "states_at_the_fermi_level_per_eV_per_atom": 0.19, "mean_states_per_eV_per_atom_in_ranges_from_the_fermi_level": {"−1.5 to 0 eV": 0.3, "−0.3 to 0 eV": 0.2, "0 to 0.3 eV": 0.18, "0 to 1.5 eV": 0.27}, "shares_at_the_fermi_level_percent": {"Ge 4p": 60, "Ca 3d": 16, "Ag 4d": 6, "Ge 4s": 5, "Zn 3d": 1, "the rest": 12}, "states_at_the_fermi_level_per_eV_per_atom_of_its_element": {"Ca 3d": 0.15, "Ag 4d": 0.059, "Zn 3d": 0.008, "Ge 4s": 0.024, "Ge 4p": 0.28}}, "structure": {"cell": {"a": 4.257, "c": 10.893}, "sites": [["Ca", "2a", 0, 0, 0], ["Ag", "2c", 0, 0.5, 0.25], ["Zn", "2d", 0, 0.5, 0.75], ["Ge", "4e", 0, 0, 0.3881]], "relaxed_in": "r²SCAN", "starting_structure": "a calculated one from the Alexandria database"}, "ground_state": {"method": "r²SCAN", "program": "our DFT code", "energy_above_hull_meV_per_atom": 7, "magnetic_order": "none"}, "notes_on_the_results": {"notes": ["Within 1.5 eV of the Fermi level the density of states, per eV and atom and averaged over about 0.1 eV, is highest (0.50) at the lower end of that range. Within 1.5 eV of the Fermi level it is lowest (0.16) at +0.60 eV."]}, "run_times": {"this_property": ["Our DFT code, r²SCAN single point with density of states, 2 runs (5 atoms, 9×9×9 k-mesh, 17×17×17 k-mesh for the density of states): 54 to 55 s each on 4 vCPUs (AMD EPYC).", "Of these, the runs added for the analysis of the shells (methods run: r²SCAN) used 3.6 vCPU-minutes.", "Of these, the runs added for the analysis of the Fermi level (methods run: r²SCAN) used 3.7 vCPU-minutes.", "A calculation may also rest on runs that weren't added for it."]}}